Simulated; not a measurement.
{"formula": "Ag3Sc3HfSe8", "space_group": "R-3m", "property": "band gap under pressure", "method": {"name": "r²SCAN, from cells of slightly less and more volume with the shape and atoms relaxed, at 0 K", "program": "dft", "known_error": "In our tests of r²SCAN on nine mostly stiff crystals without moments, the gap's dE/d ln V was on average 1.0 eV from the measured one and its dE/dP 7 meV per GPa, though a soft crystal's error per GPa can be many times that."}, "notes": ["The slopes leave out spin–orbit coupling, which can change them.", "The remaining notes are on the crystal's structure and ground state.", "r²SCAN puts Cu's and Ag's filled d levels too high, so such a compound's gap is typically 0.6 to 1.1 eV too narrow, and can close.", "With spin–orbit coupling a gap in r²SCAN is usually too narrow, so it needn't be nearer the real one than the gap without."], "values": {"gap_slope_with_pressure_meV_per_GPa": -43.5, "gap_slope_with_log_volume_eV": 2.48, "least_direct_gap_slope_with_log_volume_eV": 2.26, "hydrostatic_bulk_modulus_GPa": 57.0}, "structure": {"cell": {"a": 7.788, "c": 19.949}, "sites": [["Ag", "9d", 0.5, 0, 0.5], ["Sc", "9e", 0.5, 0, 0], ["Hf", "3a", 0, 0, 0], ["Se", "6c", 0, 0, 0.2566], ["Se", "18h", 0.1651, 0.8349, 0.076]], "relaxed_in": "r²SCAN", "starting_structure": "a calculated one from the Alexandria database"}, "ground_state": {"method": "r²SCAN", "program": "dft", "energy_above_hull_meV_per_atom": 33, "band_gap_eV": 1.17, "band_gap_with_spin_orbit_eV": 1.04, "magnetic_order": "none"}, "notes_on_the_results": {"notes": ["With 2% less and more volume (steps of 0.02 in ln V), and the shape and atoms relaxed, the pressure changes by +1.20 and −1.08 GPa, which is a bulk modulus of 57.0 GPa. Each 1% of volume changes a by 0.25% and c by 0.50%.", "The r²SCAN gap changes by −50 meV when squeezed and by +49 meV when stretched, so dE/d ln V is 2.48 eV and dE/dP is −43.5 meV per GPa.", "The least direct gap changes by −45 meV when squeezed and by +45 meV when stretched, so its dE/d ln V is 2.26 eV and its dE/dP is −39.7 meV per GPa."]}, "run_times": {"this_property": ["r²SCAN relaxation in a fixed cell, 5 runs (15 atoms, 5×5×5 k-mesh): from 8 s (2 steps) to 14 s (3 steps) on 16 vCPUs (Intel Xeon), summing to 54 s.", "r²SCAN single point with band energies, 3 runs (15 atoms, 3×3×3 k-mesh, bands at 14 k-points): 17 s each on 4 vCPUs (Intel Xeon), summing to 51 s.", "Together these used 18 vCPU-minutes."]}}